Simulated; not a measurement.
{"property": "adsorption energy", "adsorbate": "Ta(NtBu)(NEt2)3", "adsorbate_name": "(tert-butylimido)tris(diethylamido)tantalum", "adsorbate_formula": "C16H39N4Ta", "surface": "bare anatase TiO₂(101)", "series": ["Adsorption of compounds of Ta on bare anatase TiO₂(101), changing the ligands", "Adsorption of Ta(NtBu)(NEt2)3 on bare oxides, changing the oxide"], "definition": "The energy of the slab with one adsorbate, less those of the relaxed clean slab and the free adsorbate, so that a negative one means binding. It has no zero-point, thermal or spin–orbit term.", "method": "Plane-wave PAW DFT, with a dipole correction and Gaussian smearing of 0.01 eV, extrapolated to none. r²SCAN+rVV10 relaxed the slabs at a cutoff of 570 eV with the Γ point. rev-vdW-DF2, RPBE-D3, HSE06-D3 and ωB97M-V are self-consistent single points on those structures, at 510 eV (570 for ωB97M-V). D3 is the dftd3 library's, with zero damping for RPBE and Becke–Johnson damping for HSE06. The free adsorbate is in a box, at Γ, relaxed from a conformer that the learned potential OrbMol chose. The DFT code's cutoffs are the middle of a smooth edge, and its single points have its search for lower electronic states. The slab's runs have no spin, and that with the adsorbate was tested for a magnetic state.", "slab": "The slab was cut from the bulk crystal, with 4 corrugated layers, of which the lowest is held. Its back is bare and relaxed. Its pattern was then repeated in a wider cell. Its cell has 160 O and 80 Ti, and one adsorbate on one side, which is 0.52 per nm².", "search": "The learned potential PET-MAD with D3 and another learned potential proposed poses from 240 starts and 48 further moves. DFT took a few steps in 10 trials, and went on to relax 4. The search was for the whole molecule, and didn't look for its reactions, whose products may lie much lower. Starts were put in contact, so a barrier may lie between the gas and a structure here.", "known_errors": "Against 25 measured energies of small molecules on bare MgO, TiO₂ and ZnO, r²SCAN+rVV10 passed our check. It missed them by 0.12 eV on average (20% of their mean), always binding too strongly, and changes between like cases by 0.08 eV (23%). The other methods' errors in the energies were 9% in rev-vdW-DF2, 17% in RPBE-D3, 24% in HSE06-D3 and 19% in ωB97M-V. None of those adsorbates had Ta, so this case counts as unchecked. In 76 adsorptions of molecules on silicon and, less often, its oxide and nitride, mostly weak ones, the mean differences from our values corrected to CCSD(T) were 8% (0.05 eV) for r²SCAN+rVV10, 10% for rev-vdW-DF2, 12% for ωB97M-V, 15% for RPBE-D3 and 17% for HSE06-D3. In 70 random cases, two searches that were at least as thorough as this one differed by over 0.05 eV in five (by up to 1.2 eV, or about 50%), and in a sixth only one of them found a minimum with the molecule whole. So a lower structure is missed in a few per cent or more. In 25 cases, 1.3 to 2 times the area moved the energy by 0.02 eV on average (1%), and 0.19 at most. In 27 cases on nine crystalline faces, a slab half as thick again moved it by 0.01 eV on average (1%) and 0.08 at most, but on rutile TiO₂(110) the thickness moved it by up to 0.3 eV (12%).", "adsorption_energy_eV": {"r²SCAN+rVV10": -1.71, "rev-vdW-DF2": -1.24, "RPBE-D3": -1.59, "HSE06-D3": -2.02, "ωB97M-V": -1.82}, "agreement": "The 5 functionals agree on the sign. They span 0.78 eV, or 46% of r²SCAN+rVV10's value.", "log10_of_the_desorption_rate_per_s": {"about": "Only an estimate, which takes the binding energy for the barrier. Its prefactor of 1e16 per second is assumed, and could be off by two or three powers of ten. Each 0.1 eV of error in the energy is about another, and r²SCAN+rVV10 mostly binds too strongly, so the true rate is probably higher, and may lie outside the range. A reaction may come first.", "150 °C": {"r²SCAN+rVV10": -4, "range_over_the_functionals": [-8, 1]}, "300 °C": {"r²SCAN+rVV10": 1, "range_over_the_functionals": [-2, 5]}}, "in_r²SCAN+rVV10": {"geometry": {"about": "A bond here is a distance within 0.4 Å of the sum of two covalent radii, or 0.3 Å with H.", "binding": "1 of its N is bonded to 1 Ti of the surface; its Ta is bonded to 1 O of the surface.", "bonds_to_the_surface": {"adsorbate N (which had bonds to 2 C and 1 Ta) to surface Ti (which had bonds to 5 O)": {"ang": [2.15], "bond_index_ICOBI": [0.56]}, "adsorbate Ta (which had bonds to 4 N) to surface O (which had bonds to 2 Ti)": {"ang": [2.43], "bond_index_ICOBI": [0.2]}}, "height_of_its_lowest_N_over_the_outermost_O_ang": 1.54, "its_most_changed_bonds_free_and_adsorbed_ang": {"Ta–N": [[2.015, 2.255], [1.984, 2.007], [2.0, 1.986], [1.782, 1.777]], "C–N": [[1.459, 1.5], [1.458, 1.486], [1.46, 1.45], [1.457, 1.462]], "C–H": [[1.099, 1.118], [1.101, 1.089], [1.101, 1.09], [1.094, 1.103]]}, "angles_free_and_adsorbed_deg": {"at its bonded N": [[112.8, 119.9, 125.7], [88.6, 111.9, 115.5]]}, "largest_move_in_the_slab_but_for_H_ang": {"Ti": 0.36}, "shortest_distance_to_its_periodic_images_ang": 4.93}, "parts_of_the_energy_eV": {"straining_the_slab": 0.97, "straining_the_adsorbate": 1.73, "between_its_periodic_images_without_the_slab": -0.01, "joining_the_two_in_those_shapes": -4.4}, "rVV10's_term_within_the_whole_eV": -1.23, "bader_charges_e": {"net_on_the_adsorbate's_atoms": 0.26, "at_its_closest_bonds_before_and_after": {"adsorbate N (which had bonds to 2 C and 1 Ta)": [-1.25, -1.21], "surface Ti (which had bonds to 5 O)": [2.3, 2.33], "adsorbate Ta (which had bonds to 4 N)": [2.5, 2.52], "surface O (which had bonds to 2 Ti)": [-1.04, -1.18]}}, "dipole_of_the_free_adsorbate_debye": 1.63, "shift_of_the_vacuum_level_on_adsorption_eV": -0.69, "other_relaxed_structures": [{"binding": "1 of its N is bonded to 1 Ti of the surface; its Ta is bonded to 1 O of the surface.", "closest_bonds": ["adsorbate N (which had bonds to 2 C and 1 Ta) to surface Ti (which had bonds to 5 O), 2.09 Å", "adsorbate Ta (which had bonds to 4 N) to surface O (which had bonds to 2 Ti), 2.18 Å"], "energy_from_the_same_zero_eV": -1.63}, {"binding": "Its H is near enough to the surface's Ti for a long or partial bond.", "closest_bonds": ["adsorbate H (which had bonds to 1 C) to surface Ti (which had bonds to 5 O), 2.41 Å"], "energy_from_the_same_zero_eV": -1.39}], "structure": {"about": "In Å, from the slab's nearest atom, with z along the outward normal.", "cell_ang": [[15.273, 0.0, 0.0], [-6.36, 12.664, 0.0], [0.0, 0.0, 37.0]], "adsorbate": ["Ta 1.16 1.00 3.15", "C -1.34 0.63 6.23", "C 0.12 0.19 6.08", "C 0.99 0.96 7.09", "C 0.21 -1.31 6.37", "N 0.60 0.50 4.76", "H -1.45 1.70 6.07", "H -1.70 0.40 7.24", "H -1.98 0.10 5.52", "H 0.66 0.76 8.11", "H 0.94 2.03 6.90", "H 2.04 0.65 6.99", "H 1.24 -1.67 6.26", "H -0.42 -1.87 5.68", "H -0.12 -1.52 7.38", "C -0.72 4.68 3.67", "C 0.25 3.71 4.34", "N 1.11 3.00 3.39", "C 1.98 3.87 2.63", "C 2.74 4.91 3.46", "H -1.34 4.17 2.93", "H -0.19 5.48 3.15", "H -1.36 5.14 4.42", "H -0.31 2.96 4.90", "H 0.87 4.25 5.07", "H 1.38 4.41 1.86", "H 2.70 3.26 2.09", "H 2.09 5.71 3.81", "H 3.52 5.36 2.84", "H 3.20 4.44 4.33", "C 4.96 1.92 3.34", "C 4.12 0.95 2.52", "N 3.02 0.32 3.26", "C 3.51 -0.65 4.24", "C 3.96 -1.97 3.64", "H 5.69 2.42 2.71", "H 5.50 1.41 4.13", "H 4.32 2.68 3.81", "H 4.76 0.17 2.09", "H 3.67 1.46 1.66", "H 4.34 -0.21 4.81", "H 2.70 -0.82 4.95", "H 4.77 -1.85 2.92", "H 4.31 -2.64 4.43", "H 3.13 -2.46 3.12", "C 0.14 -2.27 2.93", "C -1.00 -1.30 2.66", "N -0.54 -0.01 2.07", "C -1.43 1.13 2.48", "C -2.95 0.96 2.51", "H -0.26 -3.19 3.34", "H 0.84 -1.85 3.65", "H 0.67 -2.53 2.02", "H -1.48 -1.07 3.61", "H -1.75 -1.75 2.01", "H -1.18 1.40 3.52", "H -1.16 2.00 1.87", "H -3.40 0.73 1.55", "H -3.26 0.17 3.19", "H -3.38 1.90 2.88"], "nearest_atoms_of_the_slab": ["Ti 0.00 0.00 0.00", "O -1.71 3.75 0.51", "O -3.70 -1.29 0.47", "O 3.94 -1.32 0.51", "O 1.12 -1.59 -0.08", "O 3.18 3.49 -0.20", "Ti 2.08 5.10 -0.34", "O 1.25 1.30 0.74", "O -1.70 0.99 -0.30", "O 3.15 6.30 0.52", "O 3.57 1.11 -0.87", "O -0.93 -3.84 0.50", "O -4.09 1.12 -0.90", "O 5.94 3.76 0.51", "Ti 4.88 2.57 -0.38", "O 5.95 0.93 -0.16", "Ti -2.79 2.59 -0.39", "O 0.33 6.01 -0.13", "Ti -2.91 -0.40 -0.97", "O 0.75 3.65 -0.82", "O -1.24 -1.37 -0.80", "Ti -0.13 -2.95 -0.91", "Ti 4.71 -0.43 -0.92", "Ti 1.89 2.07 -0.83", "Ti 2.85 -2.49 -0.35", "O 1.52 -3.93 -0.88", "O -6.53 1.23 0.52", "O -4.53 3.47 -0.12"]}}, "orbital_levels_from_the_vacuum_eV": {"about": "A thin slab's edges differ from a thick crystal's, and may be those of either face. An empty level within 1.2 eV of the vacuum is left out.", "r²SCAN+rVV10": {"clean_slab_over_the_whole_zone": {"highest_filled": -7.74, "lowest_empty": -5.0}, "free_adsorbate": {"highest_filled": -4.75}, "with_the_adsorbate_on_the_mesh": {"highest_filled": -4.93, "lowest_empty": -4.32, "shares_of_those_on_the_adsorbate": [0.98, 0.0]}}, "HSE06": {"clean_slab_over_the_whole_zone": {"highest_filled": -8.47, "lowest_empty": -4.59}, "free_adsorbate": {"highest_filled": -5.36}, "with_the_adsorbate_on_the_mesh": {"highest_filled": -5.5, "lowest_empty": -3.97, "shares_of_those_on_the_adsorbate": [0.98, 0.0]}}}, "runs_below": "They are those on the slab with its adsorbate, and any that ran out of memory. The references' had like inputs, and are left out with their warnings. The first steps were stopped after six on purpose, which the DFT code can call a failure.", "run_times": ["relaxations with a learned potential, and not DFT (300 atoms): 98 s on one shared H100.", "search for poses with the learned potential PET-MAD-S 1.6.0 and D3 (300 atoms): 8,126 s on 16 vCPUs (AMD EPYC).", "run in the DFT code that needed more memory, 8 runs: 100 to 563 s each on 8 vCPUs (AMD EPYC).", "r²SCAN+rVV10 first steps from several poses in the DFT code, 3 runs (300 atoms): 604 to 1,408 s each on 16 vCPUs (AMD EPYC, Intel Xeon).", "r²SCAN+rVV10 relaxation, 4 runs (300 atoms): 458 to 1,307 s each on 16 vCPUs (AMD EPYC, Intel Xeon).", "run in the DFT code that needed more memory, 3 runs: 486 to 558 s each on 16 vCPUs (AMD EPYC).", "r²SCAN+rVV10 single point, 3 runs (300 atoms): 402 to 728 s each on 32 vCPUs (AMD EPYC).", "rev-vdW-DF2 and RPBE single points (300 atoms): 288 s on 8 vCPUs (Intel Xeon).", "HSE06 single point (300 atoms): 42 s on one H200.", "ωB97M-V single point (300 atoms): 120 s on one H200."]}